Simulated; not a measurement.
{"formula": "KCaF3", "space_group": "Pnma", "property": "point defect", "of": {"defect": "interstitial H"}, "method": {"name": "DD-RSH-CAM supercell at one k-point, with the atoms held where r²SCAN left them after a search in PBEsol, and corrected for its size", "program": "VASP 6.6.1, with our DFT code for the band gap and the permittivities, and pydefect 0.10.1 for the correction", "known_error": "Hydrogen's levels were 0.13 eV from measured ones on average in eight semiconductors, though in wide gaps it came out deep where a shallow state is also seen."}, "notes": ["Charges from +1 to −1 were calculated, in a supercell of 80 atoms whose images lie 12.2 Å apart. There, at one mean-value k-point, away from Γ, VASP relaxed twelve defect structures with PBEsol, and then, with r²SCAN, the best at each charge that the defect held. A relaxation stops, often at its first step in the second functional, once it is predicted to gain under 4 meV more in the first or 8 meV in the second, and that gain is counted. One that runs out of steps may have up to 50 meV left. The size correction (after Kumagai and Oba) uses a static permittivity of 7.2 to 10.0 by axis.", "Only its likeliest places were calculated, so a lower one may have been missed. Only the nearest neighbours are listed, so longer bonds may be left out.", "In our tests on seven alkali halides, DD-RSH-CAM's gap was within 0.45 eV of the measured one in five, and 0.8 and 1.3 eV too wide in the two fluorides. So this gap may be too wide, and levels may lie nearer one edge or both than is given.", "The remaining notes are on the crystal's structure and ground state.", "The gap of a halide in r²SCAN is typically 25 to 35% too narrow, by our tests."], "caution": "Some of these results are doubtful; see the notes after them.", "structure": {"cell": {"a": 6.227, "b": 8.697, "c": 6.113}, "sites": [["K", "4c", 0.0422, 0.25, 0.4891], ["Ca", "4a", 0, 0, 0], ["F", "4c", 0.4719, 0.25, 0.5831], ["F", "8d", 0.2096, 0.5443, 0.708]], "relaxed_in": "r²SCAN", "starting_structure": "a calculated one from the Materials Project"}, "values": {"host_band_gap_eV": 13.32, "stable_charges": [1, -1], "transition_levels": [{"charges": "+1/-1", "above_valence_band_eV": 9.47, "below_conduction_band_eV": 3.85}]}, "ground_state": {"method": "r²SCAN", "program": "our DFT code", "energy_above_hull_meV_per_atom": 1, "magnetic_order": "none"}, "notes_on_the_results": {"notes": ["VASP then ran DD-RSH-CAM on three of the defect's structures and on the perfect cell, with the atoms held. Those are the states that were stable in r²SCAN or might become so, and the hybrid hasn't tested any other charge. The valence-band top is the perfect cell's highest level, moved by r²SCAN's step from its k-point to the true top, and the gap of 13.3 eV is DD-RSH-CAM's by our DFT code. DD-RSH-CAM's share of exact exchange falls from 100% at short range to 50% at long range, which is the inverse of the crystal's electronic permittivity, and is half way between at 0.3 Å.", "As the Fermi level rises through the gap, the defect's charge goes from +1 to −1. (+1/−1) lies 9.47 eV above the valence-band top and 3.85 eV below the conduction-band bottom. It takes more than one electron at once (negative U), and there the charge 0 lies 0.84 eV higher.", "Counting from the valence-band top, the study from r²SCAN's energies, in HSE06's gap of 9.0 eV, has (+1/−1) at 6.17 eV. That puts (+1/−1) 2.80 eV below HSE06's conduction-band bottom.", "At a charge of +1, it has 2 F at 1.16 Å, and 2 F atoms have moved 0.7 Å towards it. At a charge of −1, it has 2 Ca at 2.30 Å, 2 K at 2.48 to 2.54 Å and 3 F at 2.48 to 2.67 Å, and 2 F atoms have moved 0.8 to 0.9 Å away from it.", "At a charge of +1, DD-RSH-CAM leaves a force of 1.3 eV/Å, net of any in the perfect cell, on an atom, so that state might gain up to some tenths of an eV by relaxing.", "The remaining notes are on the crystal's structure and ground state.", "Learned potentials relaxed some other structures of this formula and put them higher, and DFT didn't calculate them, so one may still be lower."]}, "run_times": {"this_property": ["Our DFT code, r²SCAN DFPT permittivity and Born charges with their ground state (20 atoms, 36 k-points, further k-points of its own for the field's response): 13 s on 16 vCPUs (AMD EPYC).", "Our DFT code, RPA@r²SCAN dielectric matrix at one q-point with its ground state (20 atoms, 2 k-points, 1,381 empty bands, 150 eV screening cutoff): 41 s on 16 vCPUs (Intel Xeon).", "Our DFT code, DD-RSH-CAM single point (20 atoms, 3×3×3 k-mesh): 65 s on 16 vCPUs (Intel Xeon).", "Our DFT code, DD-RSH-CAM's screened stand-in single point with band energies (20 atoms, 3×3×3 k-mesh, bands at 2 k-points): 2.3 min on 16 vCPUs (Intel Xeon).", "Our DFT code, r²SCAN single point (20 atoms, 36 k-points): 8 s on 4 vCPUs (AMD EPYC).", "Our DFT code, HSE06 single point with band energies (20 atoms, 3×3×3 k-mesh, bands at 2 k-points): 80 s on 16 vCPUs (AMD EPYC).", "Our DFT code, r²SCAN single point with band energies (20 atoms, 64 k-points, bands at 4 k-points): 18 s on 4 vCPUs (AMD EPYC).", "Our DFT code, r²SCAN DFPT Γ-point phonons, permittivity and Born charges with their ground state (20 atoms, 36 k-points, further k-points of its own for the field's response): 34 s on 16 vCPUs (AMD EPYC).", "pydefect, finite-size charge corrections, 14 runs: 2 to 4 s each on 4 vCPUs, summing to 40 s.", "Its runs, timed or not, include those on the perfect crystal, and the semilocal search for the defect's structures."]}}